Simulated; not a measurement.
{"formula": "Sr2NiGe3", "space_group": "Pmm2", "property": "relaxed structure and formation energy", "method": {"name": "r²SCAN", "program": "dft", "known_error": "On alloys and other crystals with few anions or none in our tests, it missed measured formation enthalpies by 0.05 eV per atom and volumes by 1.5% on average. Its competing phases and elements may have used any of our builds. Put on one zero, their energies agreed within 0.13 meV per atom in nine of ten, but about one magnetic run in fifty ended in another state."}, "notes": ["A learned potential took the relaxation's first steps, and DFT finished it. No distortion of lower symmetry was looked for, except any that an order of spins or orbitals brings, so the crystal may be unstable against one.", "The hull is built from a list of measured and predicted phases of these elements, in the same method. Most of those were relaxed by a learned potential and then loosely by DFT, which in a few left the potential's cell as it was.", "In our tests the cohesive energies of 22 transition metals missed by 0.4 eV per atom on average, and a compound carries its elements' errors in proportion.", "The states at the Fermi level are averaged over about 0.1 eV.", "A label such as Sr1 counts that element's sites, in the structure's order.", "The formation energy is relative to fcc Sr (ferromagnetic in r²SCAN, unlike the real metal; the moments lower that metal by about 8 meV per Sr atom), ferromagnetic fcc Ni and diamond Ge."], "structure": {"cell": {"a": 4.119, "b": 4.689, "c": 7.334}, "sites": [["Sr", "1a", 0, 0, 0], ["Sr", "1c", 0.5, 0, 0.4897], ["Ni", "1b", 0, 0.5, 0.3219], ["Ge", "1b", 0, 0.5, 0.6367], ["Ge", "1d", 0.5, 0.5, 0.1801], ["Ge", "1d", 0.5, 0.5, 0.8356]], "relaxed_in": "r²SCAN", "before_relaxation": {"source": "a calculated one from the Alexandria database", "space_group": "Pmm2", "cell": {"a": 4.205, "b": 4.698, "c": 7.35}, "sites": [["Sr", "1a", 0, 0, 0], ["Sr", "1c", 0.5, 0, 0.4896], ["Ni", "1b", 0, 0.5, 0.318], ["Ge", "1b", 0, 0.5, 0.6352], ["Ge", "1d", 0.5, 0.5, 0.1822], ["Ge", "1d", 0.5, 0.5, 0.8348]]}}, "values": {"formation_energy_eV_per_atom": -0.597, "energy_above_hull_meV_per_atom": 22, "cohesive_energy_eV_per_atom": 3.91, "band_gap_eV": 0.0, "states_at_fermi_level_per_eV_per_atom": 0.39, "unenhanced_sommerfeld_coefficient_mJ_per_K2_per_mol_of_atoms": 0.92, "density_g_per_cm3": 5.3, "volume_Å3_per_atom": 23.61, "magnetic_order": "none", "dimensions_of_bonding": 3, "is_polar": true, "nearest_neighbours_Å": {"Ni–Ge": 2.31, "Ge–Ge": 2.52, "Sr–Ge": 3.26, "Sr–Ni": 3.33}, "neighbours": {"Sr1": "2 Ni at 3.33 Å and 10 Ge (4 at 3.35, 4 at 3.39 and 2 at 3.55 Å)", "Sr2": "8 Ge (2 at 3.26, 4 at 3.30 and 2 at 3.45 Å) and 4 Ni at 3.35 Å", "Ni": "3 Ge at 2.31 Å and 6 Sr (2 at 3.33 and 4 at 3.35 Å)", "Ge1": "1 Ni at 2.31 Å, 2 Ge at 2.52 Å and 6 Sr (4 at 3.30 and 2 at 3.55 Å)", "Ge2": "2 Ni at 2.31 Å, 1 Ge at 2.53 Å and 6 Sr (2 at 3.26 and 4 at 3.39 Å)", "Ge3": "3 Ge (2 at 2.52 and 1 at 2.53 Å) and 6 Sr (4 at 3.35 and 2 at 3.45 Å)"}, "lowest_mixture_of_other_formulas": [{"formula": "SrNiGe2", "space_group": "Cmcm", "share_of_atoms": 0.667, "formation_energy_eV_per_atom": -0.547, "structure_is_from": "the Materials Project"}, {"formula": "SrGe", "space_group": "Cmcm", "share_of_atoms": 0.333, "formation_energy_eV_per_atom": -0.721, "structure_is_from": "the Materials Project"}], "energy_above_that_mixture_meV_per_atom": 9}, "notes_on_the_results": {"notes": ["The crystal lies 22 meV per atom above another structure of this formula, one from Alexandria in space group Fmmm. That structure has a formation energy of −0.619 eV per atom and 23.6 Å³ per atom, and is listed with 12 atoms in its primitive cell. On its own mesh of k-points, that structure's gap is zero in r²SCAN.", "No lower state came from starting with parallel or opposed spins."]}, "run_times": {"relaxation_and_ground_state": ["The learned potential PET-OMat, first guess at the structure, which DFT may not use (6 atoms): 9 s on 4 vCPUs (AMD EPYC).", "r²SCAN single point, 13 runs: from 9 s (6 atoms, 240 k-points, light settings) to 39 s (6 atoms, 630 k-points) on 4 vCPUs, summing to 4.7 min.", "r²SCAN relaxation (6 atoms, 280 k-points, 6 steps): 23 s on 4 vCPUs (AMD EPYC).", "r²SCAN single point with band energies (6 atoms, 300 k-points, bands at 272 k-points): 11 s on 16 vCPUs (AMD EPYC).", "Together these used 24 vCPU-minutes."]}}